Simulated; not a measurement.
{"formula": "La3Ge4", "space_group": "Immm", "property": "orbital make-up of the electronic states", "method": {"name": "r²SCAN, with Löwdin's projections of the states", "program": "our DFT code", "known_error": "In our tests on 61 crystals, our DFT code and VASP agreed within 0.05 eV on a centre and 1 point on a share nine times in ten, but another choice of orbitals often changes a share by 10 to 60% of itself, and typically moves a centre by 0.1 eV, or by 0.3 for an early metal's d and 0.7 for a metal's p."}, "notes": ["Our DFT code projects the states on free atoms' orbitals, made orthogonal by Löwdin's method, and our own script averages over energy, so counts and shares are approximate.", "A shell's centre is the mean energy of the middle 80% of its filled states, over all its element's atoms, and its marks are the means around their 10% and 90% points. Its count includes its share of the bonds, so a formally empty shell has one too.", "Energies are from the Fermi level, and states are counted down to −12 eV, or −17 for La 5d, Ge 4s and Ge 4p. A shell may have gaps between its marks, so its centre is a mean and needn't be a level. Weight in a distant band can pull a mark far out, and the centre too.", "Densities of states are of both spins, and are converged to about 5%, except beside narrow peaks and in dips. Those at the Fermi level are averaged over about 0.1 eV, so beside a steep edge they take in its tail.", "The rest of the states lies in shells that aren't named, such as most elements' outer s, or in no orbital, as between the atoms. Most metals' empty p shells aren't projected on, so their neighbours' counts and shares take in part of that weight.", "The d shell of La is wide enough to take in part of the neighbours' states, so its weight in the filled states and at the Fermi level can be too high.", "The f shell of La is empty in the free atom, so its count is mixed in from other states, and its weight in the filled states and at the Fermi level depends much on the projection."], "caution": "The crystal's structure or ground state is in some doubt; see the notes after the results.", "structure": {"cell": {"a": 4.137, "b": 4.624, "c": 18.79}, "sites": [["La", "2a", 0, 0, 0], ["La", "4j", 0.5, 0, 0.1801], ["Ge", "4i", 0, 0, 0.4335], ["Ge", "4j", 0.5, 0, 0.3488]], "relaxed_in": "r²SCAN", "starting_structure": "a calculated one from the Alexandria database"}, "values": {"filled_shells": {"La 5d": {"electrons_per_atom": 2.2, "centre_eV": -2.01, "lower_mark_eV": -7.3, "upper_mark_eV": -0.3}, "La 4f": {"electrons_per_atom": 0.1, "centre_eV": -1.56, "lower_mark_eV": -5.4, "upper_mark_eV": -0.2}, "Ge 4s": {"electrons_per_atom": 1.3, "centre_eV": -8.66, "lower_mark_eV": -10.8, "upper_mark_eV": -4.7}, "Ge 4p": {"electrons_per_atom": 2.7, "centre_eV": -2.86, "lower_mark_eV": -7.0, "upper_mark_eV": -1.0}}, "states_at_the_fermi_level_per_eV_per_atom": 0.48, "mean_states_per_eV_per_atom_in_ranges_from_the_fermi_level": {"−1.5 to 0 eV": 0.5, "−0.3 to 0 eV": 0.65, "0 to 0.3 eV": 0.48, "0 to 1.5 eV": 0.67}, "shares_at_the_fermi_level_percent": {"La 5d": 52, "Ge 4p": 30, "La 4f": 8, "Ge 4s": 4, "the rest": 5}, "states_at_the_fermi_level_per_eV_per_atom_of_its_element": {"La 5d": 0.59, "La 4f": 0.093, "Ge 4s": 0.03, "Ge 4p": 0.26}}, "ground_state": {"method": "r²SCAN", "program": "our DFT code", "energy_above_hull_meV_per_atom": 41, "magnetic_order": "none"}, "notes_on_the_results": {"notes": ["Within 1.5 eV of the Fermi level the density of states, per eV and atom and averaged over about 0.1 eV, is highest (0.93) at +1.25 eV. Within 1.5 eV of the Fermi level it is lowest (0.37) at −1.45 eV.", "The remaining notes are on the crystal's structure and ground state.", "Another structure of this formula, one built by analogy with a form of Tb₃Ge₄, in space group Cmcm, lies 12 meV per atom below the crystal."]}, "run_times": {"this_property": ["Our DFT code, r²SCAN single point with density of states (7 atoms, 9×9×9 k-mesh, 16×16×16 k-mesh for the density of states): 23 s on 16 vCPUs (AMD EPYC)."]}}